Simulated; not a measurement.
{"formula": "La2Pu2O7", "space_group": "Fd-3m", "property": "magnetic ordering temperature, exchange couplings and magnons", "method": {"name": "r²SCAN+U (U = 1 eV on Pu) fit to collinear orders' energies, with a classical Monte Carlo", "program": "The DFT code and UppASD 6.0.2", "known_error": "Our tests had too few crystals with such spins to give its error."}, "notes": ["The couplings are from the energies of collinear orders, with the relaxed crystal held. 10 runs were made, in cells of up to 44 atoms. The k-meshes have 16 to 27 points. The order's distortion, which is averaged out of the structure, is left out of these runs too. It lowers the calculated order, so the model can understate that order's stability and its ordering temperature.", "The Curie–Weiss temperature is much rougher than an ordering temperature, and can have the wrong sign where couplings compete.", "With the same couplings, quantum spins S would have mean-field and Curie–Weiss temperatures (S + 1)/S times as large as these classical ones.", "With a U the couplings and magnons may still be too strong. Classical spins order too low, which can hide that in the temperature.", "The remaining notes are on the crystal's structure and ground state.", "With spin–orbit coupling a gap in r²SCAN+U is usually too narrow, so it needn't be nearer the real one than the gap without.", "r²SCAN+U can choose the wrong magnetic order, or give one to a crystal that really has none."], "caution": "Some of these results are doubtful; see the notes after them.", "structure": {"origin_choice": 2, "cell": {"a": 11.154}, "sites": [["La", "16c", 0, 0, 0], ["Pu", "16d", 0.5, 0.5, 0.5], ["O", "8a", 0.125, 0.125, 0.125], ["O", "48f", 0.4072, 0.125, 0.125]], "relaxed_in": "r²SCAN+U (U = 1 eV on Pu)", "starting_structure": "a calculated one from the Alexandria database"}, "values": {"curie_temperature_K": null}, "ground_state": {"method": "r²SCAN+U", "program": "dft", "energy_above_hull_meV_per_atom": 23, "magnetic_order": "ferromagnetic"}, "notes_on_the_results": {"notes": ["Because of the f moments of Pu, none of the figures below is given as a value.", "They are fitted to E = −Σ J e·e over pairs of unit vectors, so a positive J favours parallel spins. There are 4 couplings, out to 7.9 Å, which take in those of longer bonds. Of the couplings, 3 are too small to tell from none, and taken as none. The fit misses the energies by 0.84 meV per spin, where those energies span 15 meV per spin. So large a misfit could hide weak couplings that matter, so the results are rough. The spins are Pu 4.0 μB, by the orders' net moments. Spin–orbit coupling is left out, and the functional describes the f moments of Pu badly, so what follows may be far from the truth.", "The chief couplings in meV, each with the first atom's number of such neighbours: Pu–Pu +3.31 (6 at 3.94 Å).", "All of one atom's couplings add up to: Pu +19.9 meV.", "In the model this order is stable against every small turn, so no spiral, canting or other order lies lower.", "In a classical Monte Carlo (UppASD) it orders at 51 K, against 77 K in mean field. The Curie–Weiss temperature is +77 K for these classical spins.", "Magnons, by UppASD's linear spin-wave theory without anisotropy: their band is 13 meV wide, and the stiffness D of ħω = Dq² is 26 meV Å². That is an exchange stiffness A of 0.48 pJ/m.", "The remaining notes are on the crystal's structure and ground state.", "The ground state's moments on plutonium are the spins alone, without the orbital moments that spin–orbit coupling brings. The real moments on plutonium, and their order, may be quite different, or they may vanish.", "An order of the f orbitals shifts atoms by up to 0.04 Å, which is averaged out in the structure that is given."]}, "run_times": {"this_property": ["r²SCAN+U single point, 9 runs (spin-polarised): from 1.7 min (44 atoms, 18 k-points) to 45 min (44 atoms, 16 k-points) on 16 vCPUs, summing to 2.3 h.", "r²SCAN+U single point (22 atoms, 3×3×3 k-mesh, spin-polarised): 2.7 min on 4 vCPUs (Intel Xeon).", "UppASD, classical Heisenberg Monte Carlo temperature scan with the model's ground state and spin waves (4 spins and 12 couplings per cell, supercells of some thousands of spins): 14 s on 16 vCPUs (Intel Xeon).", "Together these used 37 vCPU-hours."]}}